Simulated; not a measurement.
{"formula": "Cu4SnP10", "space_group": "R3m", "property": "piezoelectric response", "method": {"name": "r²SCAN, from the Berry phases and stresses of strained cells, the Born charges and the vibrations at Γ, at 0 K", "program": "dft", "known_error": "In our tests of r²SCAN on three crystals like wurtzite, d₃₃ was 2 to 20% from the measured one, and a soft crystal's coefficients, or those whose electrons' and atoms' parts largely cancel, can be much further off."}, "notes": ["The coefficients are the independent ones of one domain, in Voigt's notation, with x along a and y in the plane of a and b. e is for a held strain, and d for a free crystal. Both change sign in the inverted crystal.", "The values leave out spin–orbit coupling."], "caution": "Some of these results are doubtful; see the notes after them.", "values": {"largest_longitudinal_e_C_per_m2": 0.28, "largest_longitudinal_d_pC_per_N": 1.7, "largest_shear_d_pC_per_N": 2.1, "size_of_hydrostatic_d_pC_per_N": 3.9, "largest_longitudinal_g_mV_m_per_N": 11.8, "largest_thickness_coupling_k2_percent": 0.3, "largest_shear_thickness_coupling_k2_percent": 0.2, "largest_clamped_film_e31f_C_per_m2": 0.29, "largest_harvesting_figure_GPa": 0.64, "e_C_per_m2": {"e15": 0.09, "e22": -0.13, "e31": 0.31, "e33": 0.14}, "d_pC_per_N": {"d15": 1.0, "d22": -0.9, "d31": 1.8, "d33": 0.4}, "elastic_constants_GPa": {"C11": 145, "C12": 23.7, "C13": 18.9, "C33": 189, "C44": 55.1, "C14": 18.0}}, "structure": {"cell": {"a": 7.276, "c": 17.762}, "sites": [["Cu", "3a", 0, 0, 0], ["Cu", "9b", 0.1632, 0.8368, 0.2067], ["Sn", "3a", 0, 0, 0.4279], ["P", "3a", 0, 0, 0.873], ["P", "9b", 0.1631, 0.8369, 0.832], ["P", "9b", 0.1647, 0.8353, 0.7092], ["P", "9b", 0.1713, 0.8287, 0.3326]], "relaxed_in": "r²SCAN", "starting_structure": "a calculated one from the Materials Project"}, "ground_state": {"method": "r²SCAN", "program": "dft", "energy_above_hull_meV_per_atom": 0, "magnetic_order": "none"}, "notes_on_the_results": {"notes": ["The longitudinal e is largest in size along (x, y, z) = (0.00, −0.84, 0.55), at +0.28 C/m². Of that, +0.27 comes from the electrons with the atoms held, and +0.01 from the atoms' shifts.", "A plate's most nearly longitudinal thickness vibration has a coupling k² of up to 0.3%, with the plate's normal along (x, y, z) = (0.00, −0.83, 0.56). Along it, the static permittivity with the cell held is 16.0, and the stiffness against stretching is 165 GPa. A shear thickness vibration's k² is up to 0.2%, with the normal along a. Its motion is along (x, y, z) = (0.00, 0.76, 0.65), with an e of 0.15 C/m² in size and a stiffness at zero field of 76.1 GPa. The static permittivity along that normal is 16.4.", "In a film that its substrate holds in the plane, the transverse coefficient e₃₁,f, which is the charge on its faces for a stretch in the plane, is up to 0.29 C/m² in size, with the film's normal along c. With that normal, e₃₁,f is +0.29 C/m² for any stretch in the plane. Of the +0.29, +0.06 comes from the electrons with the atoms held, and +0.23 from the atoms' shifts, to which the vibration at 68 cm⁻¹ (59% Cu, 26% Sn and 15% P, by kinetic energy) gives +0.30. The harvesting figure e₃₁,f²/ε is up to 0.64 GPa, with the normal along c, where the film's relative permittivity is 15.1.", "In size, the largest longitudinal d is 1.7 pC/N, along (x, y, z) = (0.00, −0.88, 0.48). The largest voltage coefficient g of a plate with electrodes on its faces, which is d over the free crystal's permittivity, both along its normal, is 11.8 mV m/N, along (x, y, z) = (0.00, −0.87, 0.50). The largest shear coefficient of any cut is 2.1 pC/N in size, with the field along a, and the shear in a plane that contains the field. The hydrostatic coefficient, which is the polarisation that an equal pressure on all sides gives, is 3.9 pC/N in size. For a field along the polar axis, in whichever sense gives the larger result, the least of the three principal strain coefficients is 0.4 pC/N. That is no further from zero than its error of 0.8 pC/N, so its sign isn't settled.", "A run warned that its k-mesh is coarse for the Berry phase, since the states at two neighbouring points overlap by only 0.78. So e and the figures that follow from it may be off, by an amount that we haven't tested.", "The remaining notes are on the crystal's structure and ground state.", "At its size, the gap in r²SCAN is typically 20 to 40% too narrow, by our tests, and can be under half the real one."]}, "run_times": {"this_property": ["r²SCAN DFPT Γ-point phonons, permittivity and Born charges with their ground state (15 atoms, 108 k-points, 6×6×6 k-mesh for the density and further k-points of its own for the field's response): 2.6 min on 16 vCPUs (AMD EPYC).", "r²SCAN single point with Berry-phase polarisation, 5 runs (15 atoms, 5×5×5 k-mesh): 18 to 38 s each on 4 vCPUs (AMD EPYC), summing to 2.5 min.", "Together these used 51 vCPU-minutes."]}}